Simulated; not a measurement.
{"step": "H2* → 2 H*", "covered_by": "O*, 8 in the cell, or 7.5 a nm²", "face": "Rh(211)", "about": "Part of a network of reactions for the thermal atomic layer deposition of Rh on itself. The slab was cut from the crystal at rev-vdW-DF2's lattice (a = 3.811 Å), and is 8.4 Å thick, with its lowest 50% of atoms held. It has (111) terraces three atoms wide, between (100) steps. In rev-vdW-DF2's tests of this slab with Cl, CO and an adatom, a finer k-mesh than the energies' moved an energy of adsorption by up to 0.02 eV (1.3%), a wider cell (where the site was the same) by 0.006 eV (0.4%), and more held layers by 0.03 eV (1.7%), where the percentages are of those energies' mean size. The clean slab has no moment in rev-vdW-DF2, but r²SCAN+rVV10 has a magnetic state that is 2 meV an atom lower, which isn't used.", "method": "Plane-wave PAW DFT in our DFT code. rev-vdW-DF2 made the structures and vibrations, from starts that learned potentials proposed, and r²SCAN+rVV10, optB88-vdW and RPBE are single points on those structures. optB88-vdW is close kin to rev-vdW-DF2, so their agreement shows little. RPBE has no dispersion, so it binds large fragments too weakly, to the slab and to each other. A star marks what is adsorbed. Energies are electronic, with no zero-point energy unless they say so. PET-MAD ran with D3 dispersion. The slab is Rh72, with its lowest 36 atoms held, in a cell of 1.07 nm² by 22.5 Å, with a dipole correction. Its k-mesh is 2×2 shifted for structures and 3×3 for energies, which are extrapolated from a Gaussian smearing of 0.2 eV. Each energy had a search for lower electronic states. rev-vdW-DF2's also tested for a magnet, and the other methods have spin only where it found one. In a bond or a structure the slab's atoms are marked (s) and the layer's (l), and z is from the slab's highest atom under the layer alone. Atoms count as bonded within 1.22 times the sum of their covalent radii plus 0.1 Å, and hollows of different stacking aren't told apart. Wavenumbers are with the slab held still, so by the reduced mass the stretch of a bond to one of its atoms is too low, by up to about half where that atom is much the lighter. The layer is held still too, so the stretch of a heavy atom's bond to one of its light atoms can be several times too low. The layer's copies are spectators, and whatever the equation names is added to them. Every structure has that same count, which stay whole on the slab but are arranged anew, and its energy is taken against the layer alone, as its own search arranged it, which needn't be the lowest way. What is added can squeeze the spectators into the rest of a small cell, which can cost more than on a wide face at this coverage. Only a metal atom that is added, bare or in a complex, may bond to spectators, and not if one of its ligands is their like. Any other bond to one counts as another species, and so as another step. Whether such a layer would form, or last at a process's temperature, isn't tested here. Each reactant and product is at its lowest found, in a cell of its own with the whole layer. But H2* was sought by landing the free molecule, so a lower form may lie behind a barrier. A path may pass through such a form, and the values still count from the given one.", "the_layer_alone_in_rev-vdW-DF2": {"copies_by_their_bonds": {"O to 3 Rh": 8}}, "search": "The learned potential PET-MAD began 18 scans and 40 guesses with the bonds half made, tried tops in 64 further arrangements of the spectators, and refined the lowest. DFT tried 2 of its lowest paths, and a lower one may exist. Moves between sites, of the spectators too, are taken to be faster than the step.", "known_errors": ["Against 15 barriers of small molecules on Ru, Rh, Ir and NiAl, derived from measurements (three are those of functionals that match molecular beams, one of them RPBE), the mean absolute error was 0.41 eV (46% of the mean size) in rev-vdW-DF2, 0.50 (55%) in r²SCAN+rVV10, 0.35 (39%) in optB88-vdW and 0.16 (18%) in RPBE. On average rev-vdW-DF2 put the 7 from the gas 0.56 eV (77%) too low, the 5 splittings on the surface 0.29 eV (31%) too low and the 3 recombinations 0.28 eV (22%) too high. In rev-vdW-DF2, 29 differences between them of over 0.2 eV (0.87 on average) were 58% off, and 86% had the right sign. So rev-vdW-DF2 missed our pass mark (0.2 eV and 25%, with differences under 50% off and 85% right in sign). RPBE met it. Trends between faces are barely tested. No measured case had a halogen, a precursor or a large ligand, or was on Mo or a silicide.", "That check is of clean faces. Among spectators only two values were checked, water's binding among O on Ru and CO's barrier to burning among O on Rh (with 0.44 of a layer, against the measured 0.5), and the mean absolute error was 0.18 eV (20% of the mean size) in rev-vdW-DF2, 0.33 (37%) in r²SCAN+rVV10, 0.18 (21%) in optB88-vdW and 0.27 (30%) in RPBE. These are too few for a pass.", "A lower arrangement may exist. A fragment that is no step's reactant has seldom had such a start.", "Of 161 random states and tops on covered faces, a search twice as long from another seed found one lower by over 0.1 eV for 29 (18%), by 1.12 eV at most, and only a higher one for 25. It found one for 1 of the 2 that had none.", "In 14 random cases with no spin in the narrower cells, VASP's r²SCAN+rVV10 gave the saddles' heights over their two ends within 0.008 eV of this program's on average (1.0% of their mean size), and 0.04 eV at worst."], "outcome": "The top is a saddle that was converged on DFT's forces, with a negative curvature along its mode. DFT relaxations from its two sides gave the structures before and after it. Those could stop at 0.05 eV/Å, so either may be a shelf and no true minimum.", "top_above_the_reactants_eV": {"covered": {"rev-vdW-DF2": 0.03, "r²SCAN+rVV10": 0.01, "optB88-vdW": 0.05, "RPBE": 0.04, "range": "0.04 eV, of values near zero (0.04 eV without RPBE)"}, "clean": {"rev-vdW-DF2": 0.01, "r²SCAN+rVV10": 0.0, "optB88-vdW": 0.03, "RPBE": 0.02}}, "top_above_the_free_molecule_eV": {"covered": {"rev-vdW-DF2": -0.31, "r²SCAN+rVV10": -0.5, "optB88-vdW": -0.18, "RPBE": -0.03, "range": "0.47 eV, 184% of their mean size (0.32 eV without RPBE)", "signs": "too near zero to tell"}, "clean": {"rev-vdW-DF2": -0.58, "r²SCAN+rVV10": -0.76, "optB88-vdW": -0.5, "RPBE": -0.36}}, "top_above_the_products_eV": {"covered": {"rev-vdW-DF2": 0.35, "r²SCAN+rVV10": 0.38, "optB88-vdW": 0.31, "RPBE": 0.33, "range": "0.07 eV, 20% of their mean size (0.07 eV without RPBE)"}, "clean": {"rev-vdW-DF2": 0.55, "r²SCAN+rVV10": 0.6, "optB88-vdW": 0.55, "RPBE": 0.5}}, "reaction_energy_eV": {"covered": {"rev-vdW-DF2": -0.32, "r²SCAN+rVV10": -0.38, "optB88-vdW": -0.27, "RPBE": -0.28, "range": "0.11 eV, 35% of their mean size (0.11 eV without RPBE)", "signs": "agree"}, "clean": {"rev-vdW-DF2": -0.54, "r²SCAN+rVV10": -0.6, "optB88-vdW": -0.52, "RPBE": -0.48}}, "rise_of_the_top_from_the_clean_face_eV": {"rev-vdW-DF2": 0.26, "r²SCAN+rVV10": 0.26, "optB88-vdW": 0.31, "RPBE": 0.33, "range": "0.07 eV, 24% of their mean size (0.05 eV without RPBE)", "signs": "agree"}, "rates": {"about": "By transition-state theory, at kT/h over the highest in free energy of the top and the two sides, with no tunnelling, diffusion or count of equivalent paths. Where two fragments meet, a constant is per site, and is to be multiplied by both coverages. The adsorbate's atoms vibrate harmonically on a rigid slab, with imaginary modes and those under 50 cm⁻¹ raised to that, which understates the entropy of what is loosely bound. They leave out the layer's own vibrations and the entropy of its arrangements.", "°C": [200, 300, 400], "forward": {"rev-vdW-DF2_zero_point_change_to_the_top_eV": -0.05, "rev-vdW-DF2_prefactor_over_the_top_at_300_°C_per_s": "6.5e+12", "log10_rate_constant_per_s": {"rev-vdW-DF2": [13.0, 13.0, 13.0], "r²SCAN+rVV10": [13.0, 13.1, 13.1], "optB88-vdW": [12.8, 12.9, 12.9], "RPBE": [12.9, 12.9, 12.9], "range": [0.2, 0.2, 0.2], "range_without_RPBE": [0.2, 0.2, 0.2]}}, "backward": {"rev-vdW-DF2_zero_point_change_to_the_top_eV": -0.04, "rev-vdW-DF2_prefactor_over_the_top_at_300_°C_per_s": "1.2e+13", "log10_rate_constant_per_s": {"rev-vdW-DF2": [9.6, 10.3, 10.8], "r²SCAN+rVV10": [9.1, 9.9, 10.5], "optB88-vdW": [10.1, 10.7, 11.1], "RPBE": [9.9, 10.5, 11.0], "range": [1.0, 0.8, 0.6], "range_without_RPBE": [1.0, 0.8, 0.6]}}, "from_the_gas": {"about": "Of an ideal gas that is trapped at every collision, and then either leaves or takes this step, on 15 sites a nm². It assumes a free way to where the path begins, which may be a ready hole in the layer, so the real chance may be orders of magnitude lower.", "collisions_per_site_and_s_at_10_Pa": [57000.0, 52000.0, 48000.0], "log10_chance_per_collision_if_the_way_in_is_free": {"rev-vdW-DF2": [0.0, 0.0, -0.1], "r²SCAN+rVV10": [0.0, 0.0, 0.0], "optB88-vdW": [-0.2, -0.4, -0.5], "RPBE": [-1.5, -1.5, -1.5], "range": [1.5, 1.5, 1.5], "range_without_RPBE": [0.2, 0.4, 0.5]}}}, "in_rev-vdW-DF2": {"apart": {"H2*": "H to 1 Rh (×2)", "H*": "H to 2 Rh"}, "along_the_path": {"before": {"eV_against_the_top_on_the_structures_mesh": -0.03, "parting_H1–H2_Å": 0.91, "bonded": "H to 1 Rh (×2)"}, "top": {"eV_against_the_top_on_the_structures_mesh": 0.0, "parting_H1–H2_Å": 1.2, "bonded": "H to 2 Rh; H to 1 Rh"}, "after": {"eV_against_the_top_on_the_structures_mesh": -0.05, "parting_H1–H2_Å": 1.82, "bonded": "H to 2 Rh; H to 1 Rh"}}, "at_the_top": {"bonds_to_the_slab_Å": {"H1–Rh(s)": [1.7, 1.9], "H2–Rh(s)": [1.61]}, "bader_charge_e": -0.01, "bader_charges_e": {"H1": -0.02, "H2": 0.02}, "work_function_eV": {"the_layer_alone": 5.71, "with_it": 5.72}, "wavenumbers_cm-1": "553i 367 470 612 1494 1923", "to_the_nearest_spectators_Å": ["H2–O(l) 2.65", "H2–O(l) 2.69", "H1–O(l) 2.86"], "structure_Å": "H1 0.00 0.00 1.01; H2 1.14 -0.32 1.20; Rh(s) 0.64 -1.13 -0.09; Rh(s) -1.50 0.50 -0.05; O(l) 2.77 1.45 0.06; O(l) 0.85 -2.96 0.80; O(l) -1.26 2.42 0.17"}}, "doubts": ["The barrier to getting through the layer from the gas has no estimate here, and may be what limits this step.", "Some of these results are doubtful; see the notes after them."], "notes_on_the_results": {"doubts": ["On PET-MAD 13 of 40 starts of H2* on the clean face broke up, so it may split as it lands. Its state is only the lowest that stayed whole."]}, "run_times": ["a search for a fragment's layers with the learned potential PET-MAD (97 atoms): 5,657 s on 16 vCPUs (AMD EPYC).", "anneals by molecular dynamics, and relaxations with a learned potential, and not DFT (80 atoms): 47 s on one shared H100.", "relaxations with a learned potential, and not DFT (80 atoms): 1 s on one shared H100.", "rev-vdW-DF2 relaxation of a slab in our DFT code, 5 runs (80 atoms): 81 to 134 s each on 16 vCPUs (AMD EPYC).", "rev-vdW-DF2 single point on a slab in our DFT code, with a search for lower electronic states, 4 runs (80 to 82 atoms): 35 to 693 s each on 16 vCPUs (AMD EPYC, Intel Xeon).", "a search for a fragment's poses with the learned potential PET-MAD (74 atoms): 279 s on 16 vCPUs (AMD EPYC).", "a search for a step's saddles with the learned potential PET-MAD, 2 runs (74 to 82 atoms): 676 to 932 s each on 16 vCPUs (AMD EPYC).", "a search for a fragment's poses among spectators with the learned potential PET-MAD (82 atoms): 458 s on 16 vCPUs (AMD EPYC).", "rev-vdW-DF2 search for a saddle and its ends in our DFT code, with the learned potential PET-MAD choosing the steps (82 atoms): 837 s on 16 vCPUs (Intel Xeon).", "r²SCAN+rVV10 single point on a slab in our DFT code, with a search for lower electronic states, 2 runs (80 to 82 atoms): 164 to 615 s each on 16 vCPUs (AMD EPYC, Intel Xeon).", "optB88-vdW single point on a slab in our DFT code, with a search for lower electronic states, 2 runs (80 to 82 atoms): 43 to 70 s each on 16 vCPUs (AMD EPYC, Intel Xeon).", "RPBE single point on a slab in our DFT code, with a search for lower electronic states, 2 runs (80 to 82 atoms): 47 to 87 s each on 16 vCPUs (AMD EPYC).", "rev-vdW-DF2 force constants of an adsorbate by finite differences in our DFT code (82 atoms): 563 s on 16 vCPUs (Intel Xeon)."]}